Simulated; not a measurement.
{"formula": "BiPtScO6", "space_group": "P4_2nm", "property": "phonon spectrum", "method": {"name": "harmonic phonons by finite displacements in r²SCAN", "program": "The DFT code for the forces and phonopy 4.13 for the interpolation, with our own scripts for the force constants and sums", "known_error": "In our tests of r²SCAN on insulators without moments, the highest optical frequency at Γ, without any longitudinal shift, was typically 1.3% from the measured one (91 crystals) and the entropy at 298 K 1.2% (62), with nine in ten within about 6 and 4%, but one soft polar mode was 30% too low."}, "notes": ["The force constants are from frozen waves at 6 distinct wavevectors, on a superlattice that is at least 9 Å across.", "The LO–TO splitting is from Born charges and ε∞ found by perturbation theory with r²SCAN.", "On a superlattice under 10 Å across the displacements may be off by 5% or more, since it has few of the long waves on which they rest.", "The sums over the modes are given whether or not the crystal survives to each temperature, and leave out anharmonicity and thermal expansion.", "An instability between the calculated wavevectors could be missed, as could a weak one to a uniform strain.", "The Debye temperature is that of a Debye spectrum with the same mean frequency, and can lie far from the usual one, which rests on the sound waves.", "The dispersion's lines are in the reciprocal axes of the conventional cell, and run from Γ up to the wave that doubles the primitive cell. A point with * is interpolated, which is least sure for the lowest branches, and can make a real mode imaginary. At ζ = 0 the longitudinal modes have their shift for that direction. On a superlattice under 10 Å across, a low mode with * can be off by half or more, as one was in our test of HfVGe.", "The vibrations are calculated without spin–orbit coupling, which can shift them with such heavy atoms."], "caution": "The crystal's structure or ground state is in some doubt; see the notes after the results.", "structure": {"cell": {"a": 4.766, "c": 9.703}, "sites": [["Bi", "2a", 0, 0, 0], ["Pt", "2a", 0, 0, 0.3345], ["Sc", "2a", 0, 0, 0.6681], ["O", "4c", 0.1857, 0.1857, 0.4975], ["O", "4c", 0.1891, 0.1891, 0.1771], ["O", "4c", 0.2025, 0.2025, 0.8318]], "relaxed_in": "r²SCAN", "starting_structure": "a calculated one from the Alexandria database"}, "values": {"has_imaginary_modes": false, "highest_frequency_cm-1": 723, "optical_frequencies_at_gamma_cm-1": [68, 78, 78, 120, 120, 137, 140, 158, 158, 192, 192, 194, 224, 231, 231, 241, 259, 259, 266, 266, 282, 284, 294, 296, 296, 305, 309, 446, 446, 469, 469, 479, 492, 497, 497, 501, 525, 534, 534, 559, 569, 569, 616, 622, 626, 626, 634, 682, 683, 713, 723], "frequencies_at_zone_boundary_cm-1": {"Z": [51, 51, 54, 54, 105, 105, 111, 111, 117, 117, 161, 161, 195, 195, 196, 196, 224, 224, 258, 258, 259, 259, 266, 266, 299, 299, 300, 300, 316, 316, 446, 446, 467, 467, 494, 494, 502, 502, 528, 528, 531, 531, 569, 569, 612, 612, 626, 626, 633, 633, 685, 685, 721, 721], "M": [62, 62, 81, 81, 105, 105, 133, 133, 151, 151, 163, 163, 192, 192, 212, 212, 215, 215, 232, 232, 235, 235, 273, 273, 296, 296, 302, 302, 332, 332, 457, 457, 473, 473, 479, 479, 503, 503, 505, 505, 537, 537, 558, 558, 569, 569, 627, 627, 643, 643, 693, 693, 720, 720], "A": [66, 66, 89, 89, 112, 112, 127, 142, 162, 162, 162, 166, 179, 192, 200, 200, 208, 213, 231, 231, 233, 233, 257, 257, 302, 302, 311, 312, 340, 340, 457, 457, 469, 469, 476, 480, 503, 510, 510, 511, 534, 534, 544, 569, 569, 570, 626, 626, 630, 652, 690, 700, 718, 720], "R": [93, 93, 111, 111, 118, 118, 141, 141, 145, 145, 151, 151, 173, 173, 210, 210, 217, 217, 240, 240, 242, 242, 261, 261, 294, 294, 309, 309, 326, 326, 433, 433, 484, 484, 492, 492, 500, 500, 528, 528, 552, 552, 586, 586, 614, 614, 621, 621, 656, 656, 688, 688, 698, 698], "X": [96, 96, 108, 108, 120, 120, 125, 125, 145, 145, 153, 153, 179, 179, 203, 203, 218, 218, 245, 245, 249, 249, 262, 262, 288, 288, 315, 315, 323, 323, 432, 432, 483, 483, 489, 489, 503, 503, 519, 519, 561, 561, 582, 582, 614, 614, 621, 621, 656, 656, 684, 684, 704, 704]}, "dispersion_cm-1": {"(ζ, 0, 0)": {"ζ = 0": [0, 0, 0, 68, 78, 78, 120, 120, 137, 140, 158, 168, 192, 194, 200, 224, 231, 234, 241, 259, 266, 266, 278, 282, 284, 294, 295, 305, 308, 309, 446, 447, 469, 469, 479, 492, 497, 500, 501, 525, 534, 549, 559, 569, 609, 616, 622, 626, 634, 682, 683, 685, 713, 723], "ζ = 1/4*": [54, 76, 83, 89, 95, 101, 115, 128, 135, 143, 155, 160, 184, 188, 207, 209, 228, 231, 236, 256, 256, 266, 267, 272, 277, 293, 302, 314, 316, 320, 439, 447, 468, 473, 487, 487, 496, 502, 511, 526, 560, 563, 567, 571, 604, 605, 616, 628, 645, 676, 678, 692, 705, 717], "ζ = 1/2": [96, 96, 108, 108, 120, 120, 125, 125, 145, 145, 153, 153, 179, 179, 203, 203, 218, 218, 245, 245, 249, 249, 262, 262, 288, 288, 315, 315, 323, 323, 432, 432, 483, 483, 489, 489, 503, 503, 519, 519, 561, 561, 582, 582, 614, 614, 621, 621, 656, 656, 684, 684, 704, 704]}, "(ζ, ζ, 0)": {"ζ = 0": [0, 0, 0, 68, 78, 78, 120, 120, 137, 140, 158, 168, 192, 194, 200, 224, 231, 234, 241, 259, 266, 266, 278, 282, 284, 294, 295, 305, 308, 309, 446, 447, 469, 469, 479, 492, 497, 500, 501, 525, 534, 549, 559, 569, 609, 616, 622, 626, 634, 682, 683, 685, 713, 723], "ζ = 1/4*": [53, 72, 73, 102, 113, 117, 123, 130, 134, 152, 152, 166, 182, 195, 196, 213, 222, 232, 234, 236, 244, 259, 267, 279, 279, 298, 301, 312, 317, 329, 448, 452, 462, 472, 484, 493, 495, 500, 503, 531, 546, 558, 567, 569, 590, 610, 625, 627, 643, 650, 672, 702, 716, 719], "ζ = 1/2": [62, 62, 81, 81, 105, 105, 133, 133, 151, 151, 163, 163, 192, 192, 212, 212, 215, 215, 232, 232, 235, 235, 273, 273, 296, 296, 302, 302, 332, 332, 457, 457, 473, 473, 479, 479, 503, 503, 505, 505, 537, 537, 558, 558, 569, 569, 627, 627, 643, 643, 693, 693, 720, 720]}, "(0, 0, ζ)": {"ζ = 0": [0, 0, 0, 68, 78, 78, 120, 120, 137, 140, 158, 158, 192, 192, 194, 231, 231, 232, 241, 259, 259, 266, 266, 282, 284, 294, 295, 295, 305, 319, 446, 446, 469, 469, 492, 494, 497, 497, 525, 532, 534, 534, 569, 569, 603, 616, 626, 626, 634, 634, 683, 687, 718, 723], "ζ = 1/4*": [27, 27, 59, 71, 71, 80, 118, 118, 128, 141, 159, 159, 185, 194, 194, 220, 228, 228, 246, 259, 259, 266, 266, 271, 293, 298, 298, 303, 303, 320, 446, 446, 468, 468, 493, 494, 499, 499, 526, 531, 532, 532, 569, 569, 606, 615, 626, 626, 633, 634, 684, 686, 719, 723], "ζ = 1/2": [51, 51, 54, 54, 105, 105, 111, 111, 117, 117, 161, 161, 195, 195, 196, 196, 224, 224, 258, 258, 259, 259, 266, 266, 299, 299, 300, 300, 316, 316, 446, 446, 467, 467, 494, 494, 502, 502, 528, 528, 531, 531, 569, 569, 612, 612, 626, 626, 633, 633, 685, 685, 721, 721]}}, "density_of_states": {"bin_width_cm-1": 40, "percent_of_modes": [0, 3, 8, 10, 6, 10, 8, 8, 3, 0, 1, 6, 10, 6, 6, 6, 4, 6, 0]}, "mean_frequency_cm-1": 363, "mean_frequency_by_element_cm-1": {"Bi": 151, "Pt": 200, "Sc": 272, "O": 441}, "debye_temperature_of_the_mean_frequency_K": 697, "widest_gap_cm-1": 91, "branch_groups": [{"branches": 30, "range_cm-1": [0, 340], "kinetic_energy_percent": {"O": 44, "Bi": 19, "Pt": 18, "Sc": 18}}, {"branches": 24, "range_cm-1": [431, 723], "kinetic_energy_percent": {"O": 95}}], "zero_point_energy_meV_per_atom": 67.6, "vibrational_free_energy_meV_per_atom": {"50 K": 67, "100 K": 66, "200 K": 57, "298 K": 41, "600 K": -45, "1000 K": -213}, "vibrational_entropy_J_per_K_mol_atoms": {"50 K": 1.2, "100 K": 4.7, "200 K": 12.5, "298 K": 19.2, "600 K": 34.1, "1000 K": 46.2}, "isochoric_heat_capacity_J_per_K_mol_atoms": {"50 K": 2.8, "100 K": 7.8, "200 K": 14.9, "298 K": 18.9, "600 K": 23.1, "1000 K": 24.2}, "isochoric_specific_heat_at_298_K_J_per_g_K": 0.312, "mean_on_site_force_constant_N_per_m": {"Bi": 394, "Pt": 655, "Sc": 227, "O": 216}, "rms_displacement_along_one_axis_at_298_K_Å": {"Bi": 0.058, "Pt": 0.049, "Sc": 0.067, "O": 0.085}, "rms_displacement_along_one_axis_at_0_K_Å": {"Bi": 0.027, "Pt": 0.024, "Sc": 0.041, "O": 0.057}, "rms_displacement_by_axis_at_298_K_Å": {"Bi": {"c": 0.051, "perpendicular to c": 0.061}, "Pt": {"c": 0.046, "perpendicular to c": 0.051}, "Sc": {"c": 0.059, "perpendicular to c": 0.071}, "O": {"c": 0.067, "perpendicular to c": 0.092}}}, "ground_state": {"method": "r²SCAN", "program": "dft", "energy_above_hull_meV_per_atom": 65, "magnetic_order": "none"}, "notes_on_the_results": {"notes": ["The optical frequencies at Γ are without the shift of the longitudinal modes, which takes none above the highest.", "The zone's boundary is listed only where a wave doubles the cell. The softest mode there has 50% of its kinetic energy on Bi, 27% on Pt, 13% on O and 10% on Sc, and moves the atoms mostly perpendicular to c.", "The remaining notes are on the crystal's structure and ground state.", "In r²SCAN, a gap as narrow as this crystal's is often half the real one, or less."]}, "run_times": {"this_property": ["r²SCAN single point (18 atoms, 288 k-points): 61 s on 4 vCPUs (Intel Xeon).", "r²SCAN single point, 73 runs: from 15 s (18 atoms, 288 k-points) to 3.8 min (36 atoms, 144 k-points) on 16 vCPUs, summing to 91 min.", "r²SCAN DFPT permittivity and Born charges with their ground state (18 atoms, 192 k-points, further k-points of its own for the field's response): 84 s on 16 vCPUs (Intel Xeon).", "phonopy, phonon spectrum and thermal properties from given force constants (18 atoms): 2 s on 4 vCPUs (AMD EPYC).", "phonopy, phonon density of states from given force constants (18 atoms): 2 s on 4 vCPUs (AMD EPYC).", "phonopy, phonon dispersion from given force constants (18 atoms): 1 s on 4 vCPUs (AMD EPYC).", "Together these used 25 vCPU-hours."]}}